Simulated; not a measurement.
{"formula": "KP2Po", "space_group": "P2_1/m", "property": "electric field gradients and quadrupole couplings", "method": {"name": "r²SCAN+rVV10", "program": "dft", "known_error": "In our tests on 74 crystals, 83 quadrupole couplings of various elements lay typically 10% from the measured ones, and within 25% four times in five, though small ones can be far off."}, "notes": ["The gradients are for atoms at rest. Vzz is the tensor's principal value of largest size. A coupling is the size of eQVzz/h, for the isotope's tabulated quadrupole moment Q (Stone, IAEA, INDC(NDS)-0833, 2021). A site's number counts its element's sites in the structure's order.", "Spin–orbit coupling is left out, which can move the gradients at and beside Po. In our tests it moved some heavy elements' by next to nothing, and Bi's in Bi₂Se₃ by over half.", "We haven't compared a gradient at Po1 and Po2 with measurement, so the known error doesn't cover it.", "The remaining notes are on the crystal's structure and ground state.", "Nearly all the compounds of Po from which the hull is built are copies of like elements' compounds, so a missing competing phase is likelier than usual.", "Without spin–orbit coupling, the gap in r²SCAN+rVV10 of a compound of Pb, Bi or Po can be far wider than the real one, as it is in PbTe and Bi₂Te₃.", "With spin–orbit coupling a gap in r²SCAN+rVV10 is usually too narrow, so it needn't be nearer the real one than the gap without."], "caution": "Some of these results are doubtful; see the notes after them.", "structure": {"cell": {"a": 7.002, "b": 6.604, "c": 10.124, "beta": 90.04}, "sites": [["K", "2e", 0.0283, 0.25, 0.1095], ["K", "2e", 0.228, 0.25, 0.4806], ["P", "2e", 0.4762, 0.25, 0.7863], ["P", "2e", 0.4966, 0.25, 0.1995], ["P", "4f", 0.3886, 0.0028, 0.9215], ["Po", "2e", 0.7153, 0.25, 0.4103], ["Po", "2e", 0.846, 0.25, 0.7537]], "relaxed_in": "r²SCAN+rVV10", "starting_structure": "a guess, made by putting other elements into another crystal's structure, with its cell estimated from like compounds, by learned potentials and a fit to DFT's volumes"}, "values": {"sites": {"K1": {"Vzz_1e21_V_per_m2": 0.52, "asymmetry": 0.96, "Vzz_axis": "at 90° to its shortest bond (to P)", "isotope": "39K", "quadrupole_coupling_size_MHz": 0.754, "highest_NQR_line_MHz": 0.431}, "K2": {"Vzz_1e21_V_per_m2": 1.0, "asymmetry": 0.31, "Vzz_axis": "at 21° to its shortest bond (to P)", "isotope": "39K", "quadrupole_coupling_size_MHz": 1.45, "highest_NQR_line_MHz": 0.739}, "P1": {"Vzz_1e21_V_per_m2": -8.62, "asymmetry": 0.09}, "P2": {"Vzz_1e21_V_per_m2": -7.74, "asymmetry": 0.36}, "P3": {"Vzz_1e21_V_per_m2": -7.74, "asymmetry": 0.18}, "Po1": {"Vzz_1e21_V_per_m2": 198, "asymmetry": 0.01}, "Po2": {"Vzz_1e21_V_per_m2": 163, "asymmetry": 0.2}}}, "ground_state": {"method": "r²SCAN+rVV10", "program": "dft", "energy_above_hull_meV_per_atom": 2, "magnetic_order": "none"}, "notes_on_the_results": {"notes": ["Where the asymmetry is near 1, Vzz's sign and axis say little."]}, "run_times": {"this_property": ["r²SCAN+rVV10 single point with electric field gradients (16 atoms, 90 k-points): 24 s on 16 vCPUs (Intel Xeon)."]}}